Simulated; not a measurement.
{"formula": "C4S3Cl4", "space_group": "P-1", "property": "relaxed structure and formation energy", "method": {"name": "r²SCAN+rVV10", "program": "dft", "known_error": "On crystals of molecules or chains in our tests, it missed measured formation enthalpies by 0.07 eV per atom and volumes by 3% on average. Its competing phases and elements may have used any of our builds. Put on one zero, their energies agreed within 0.13 meV per atom in nine of ten, but about one magnetic run in fifty ended in another state."}, "notes": ["A learned potential took the relaxation's first steps, and DFT finished it. No distortion of lower symmetry was looked for, except any that an order of spins or orbitals brings, so the crystal may be unstable against one.", "The hull is built from a list of measured and predicted phases of these elements, in the same method. Most of those were relaxed by a learned potential and then loosely by DFT, which in a few left the potential's cell as it was.", "The cohesive energy is relative to free atoms, and not to free molecules.", "A label such as C1 counts that element's sites, in the structure's order.", "Our list of phases has no other structure of this formula, so none was compared."], "caution": "Some of these results are doubtful; see the notes after them.", "structure": {"cell": {"a": 7.455, "b": 7.835, "c": 8.564, "alpha": 109.25, "beta": 103.42, "gamma": 97.31}, "sites": [["C", "2i", 0.159, 0.3276, 0.3608], ["C", "2i", 0.1888, 0.3925, 0.5457], ["C", "2i", 0.2251, 0.4669, 0.31], ["C", "2i", 0.2763, 0.5778, 0.625], ["S", "2i", 0.0439, 0.1076, 0.2143], ["S", "2i", 0.1161, 0.2569, 0.653], ["S", "2i", 0.3228, 0.6763, 0.4815], ["Cl", "2i", 0.2174, 0.4519, 0.107], ["Cl", "2i", 0.2589, 0.9644, 0.2298], ["Cl", "2i", 0.3362, 0.7108, 0.8382], ["Cl", "2i", 0.3573, 0.1628, 0.728]], "relaxed_in": "r²SCAN+rVV10", "before_relaxation": {"source": "a measured one from the Crystallography Open Database", "space_group": "P-1", "cell": {"a": 7.565, "b": 7.939, "c": 8.637, "alpha": 109.21, "beta": 103.15, "gamma": 97.03}, "sites": [["C", "2i", 0.1608, 0.3274, 0.3629], ["C", "2i", 0.1889, 0.3892, 0.5454], ["C", "2i", 0.2237, 0.4646, 0.3139], ["C", "2i", 0.2719, 0.5705, 0.6236], ["S", "2i", 0.0497, 0.1081, 0.2167], ["S", "2i", 0.1177, 0.2525, 0.6516], ["S", "2i", 0.3183, 0.6695, 0.4832], ["Cl", "2i", 0.2162, 0.4527, 0.1121], ["Cl", "2i", 0.2628, 0.9736, 0.2311], ["Cl", "2i", 0.3294, 0.7007, 0.8357], ["Cl", "2i", 0.3545, 0.1654, 0.7251]]}}, "values": {"formation_energy_eV_per_atom": 0.035, "energy_above_hull_meV_per_atom": 218, "cohesive_energy_eV_per_atom": 4.08, "band_gap_eV": 1.93, "gap_is_direct": false, "least_direct_gap_eV": 2.03, "density_g_per_cm3": 2.12, "volume_Å3_per_atom": 20.36, "magnetic_order": "none", "dimensions_of_bonding": 0, "is_polar": false, "nearest_neighbours_Å": {"C–C": 1.38, "C–Cl": 1.69, "C–S": 1.73, "S–Cl": 2.07}, "neighbours": {"C1 and C2": "2 C at 1.38 to 1.45 Å (111 to 112° apart) and 1 S at 1.73 Å", "C3 and C4": "1 C at 1.38 Å, 1 Cl at 1.69 Å and 1 S at 1.73 Å", "S1 and S2": "1 C at 1.73 Å and 1 Cl at 2.07 Å (C–S–Cl 102°)", "S3": "2 C at 1.73 Å (91° apart)", "Cl1 and Cl3": "1 C at 1.69 Å", "Cl2 and Cl4": "1 S at 2.07 Å"}, "lowest_mixture_of_other_formulas": [{"formula": "S2Cl2", "space_group": "Fdd2", "share_of_atoms": 0.545, "formation_energy_eV_per_atom": -0.269, "structure_is_from": "the Materials Project"}, {"formula": "C", "share_of_atoms": 0.333}, {"formula": "C2Cl6", "space_group": "Pnma", "share_of_atoms": 0.121, "formation_energy_eV_per_atom": -0.301, "structure_is_from": "the Materials Project"}], "energy_above_that_mixture_meV_per_atom": 218}, "measured": ["Measured at 180 K: a = 7.565 Å, b = 7.939 Å, c = 8.637 Å, α = 109.21°, β = 103.15° and γ = 97.03° (Alberola et al., Dalton transactions, 2005; COD 7008813). The relaxed volume is 3.9% smaller. In the measured cell, the relaxed fractional coordinates put every atom within 0.09 Å of its measured place.", "Measured: volume 21.18 Å³/atom (180 K, diffraction)."], "notes_on_the_results": {"notes": ["The strongest bonds, judged by their lengths, form separate C₄S₃Cl₄ groups, and the shortest contact between those is Cl–Cl at 3.13 Å.", "The formation energy is relative to graphite, orthorhombic S₈ and Cl₂ molecules.", "No moments survive from a start with parallel spins.", "The band gap is indirect, from the zone-boundary point k = (0, 0.5, −0.5) to a point near k = (0.14, 0.02, −0.33). The least direct gap lies at a point near k = (0.14, 0.02, −0.33). Here k is in the reciprocal axes of the conventional cell.", "In our tests on crystals of molecules, so narrow a gap in r²SCAN+rVV10 was typically 25 to 40% narrower than HSE06's, which may itself be too narrow."]}, "run_times": {"relaxation_and_ground_state": ["The learned potential PET-MAD, first guess at the structure, which DFT may not use (22 atoms): 12 s on 4 vCPUs (Intel Xeon).", "r²SCAN+rVV10 single point (22 atoms, 3×3×3 k-mesh, spin-polarised): 11 s on 16 vCPUs (AMD EPYC).", "r²SCAN+rVV10 relaxation, 3 runs (22 atoms): from 9 s (3×3×3 k-mesh, 2 steps) to 19 s (3×3×3 k-mesh, 10 steps) on 16 vCPUs (AMD EPYC), summing to 41 s.", "r²SCAN+rVV10 single point with band energies, 3 runs (22 atoms, 3×3×3 k-mesh): from 11 s (bands at 117 k-points) to 12 s (bands at 67 k-points) on 16 vCPUs (AMD EPYC), summing to 34 s.", "Together these used 24 vCPU-minutes."]}}